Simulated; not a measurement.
{"formula": "Ba2Pd3SnSb4", "space_group": "P-4m2", "property": "Mössbauer parameters", "of": {"nucleus": "119Sn"}, "method": {"name": "r²SCAN+rVV10", "program": "dft", "known_error": "In our tests its isomer shifts missed 27 measured ones by 0.12 mm/s on average, and its splittings were typically a quarter off, and too large for tin(II)."}, "notes": ["The parameters are for atoms at rest. Velocities are for the γ ray of 23.87 keV. The splitting has the sign of eQVzz, for the excited level's tabulated quadrupole moment Q of −132 mb (Stone, IAEA, INDC(NDS)-0833, 2021).", "The isomer shift is against CaSnO₃ or SnO₂, from the density at the nucleus by a straight line that is fitted to the measured shifts of 27 sites. How well it ranks similar crystals hasn't been tested.", "Spin–orbit coupling is left out, which can move the gradients at and beside Sn and Sb. In our tests it moved some heavy elements' by next to nothing, and Bi's in Bi₂Se₃ by over half."], "values": {"sites": {"Sn": {"isomer_shift_mm_per_s": 2.5, "quadrupole_splitting_mm_per_s": 1.23, "Vzz_1e21_V_per_m2": -14.9, "asymmetry": 0, "Vzz_axis": "along c"}}}, "structure": {"cell": {"a": 4.859, "c": 10.897}, "sites": [["Ba", "2g", 0, 0.5, 0.257], ["Pd", "1a", 0, 0, 0], ["Pd", "2g", 0, 0.5, 0.6121], ["Sn", "1b", 0.5, 0.5, 0], ["Sb", "1c", 0.5, 0.5, 0.5], ["Sb", "1d", 0, 0, 0.5], ["Sb", "2g", 0, 0.5, 0.8574]], "relaxed_in": "r²SCAN+rVV10", "starting_structure": "a calculated one from the Alexandria database"}, "ground_state": {"method": "r²SCAN+rVV10", "program": "dft", "energy_above_hull_meV_per_atom": 84, "magnetic_order": "none"}, "notes_on_the_results": {"notes": ["By Löwdin's projections, Sn's valence shell holds 1.48 s and 2.46 p electrons, of which the p orbital along the axis of Vzz holds 0.91 electrons, and the two across it 0.77 each on average. These counts move charge from anions to cations, so they compare only between sites with like neighbours, and to about 0.03 electron. In our tests an imbalance of under 0.2 electron followed the gradient poorly. In a few test crystals an s electron was worth about +3.6 mm/s of shift, and a p electron −0.4."]}, "run_times": {"this_property": ["r²SCAN+rVV10 single point with electric field gradients, 2 runs (10 atoms): 17 s (726 k-points) and 26 s (1,568 k-points) on 16 vCPUs (AMD EPYC).", "r²SCAN+rVV10 single point (10 atoms, 384 k-points): 56 s on 4 vCPUs (Intel Xeon).", "Together these used 15 vCPU-minutes."]}}